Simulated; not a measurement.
{"material": "Ca(111) on Ga₂O₃(100) (β-gallia structure)", "family": "metal films on ceramics with which they would react", "design": {"metal": "Ca(111)", "substrate": "Ga2O3(100)"}, "interface": "Ca(111) on Ga₂O₃(100) (β-gallia structure)", "metal_structure": "fcc", "model": "A clean film on a clean face, at 0 K. It is strained to a common cell with at least six of its atoms to a layer, and never to a smaller one or a multiple of that, even where the two lattices match, so it usually meets the face at many different sites. The work of adhesion is the work to part them, or twice the metal's surface energy if that is less. The contact angle follows from it by the Young–Dupré equation.", "method": "r²SCAN+rVV10 with PAW at 450 eV, in the DFT code. The learned potential PET-MAD searched for the face's reconstruction and the film's placing, and DFT relaxed the lowest that it found, with the ceramic's lower half held and the film's outer layers rigid. There is no dipole correction. Each material's crystal and surface energy, and an insulator's band edges, were calculated once beforehand, and aren't among this design's timed runs.", "check_against_measurements": {"summary": "This method failed its check. On 45 pairs that would react, changes in the work of adhesion were 1.3 J/m² from those of liquid drops, mostly read at second hand, where 0.45 was allowed and predicting none gives 0.94. Under half of the large changes had the right sign. The drops' works were divided by 0.78, for temperature. A real drop lies on the products of its reaction, while this film lies on the unreacted crystal. The angle was not scored, and the height and any barrier are unchecked.", "properties": {}}, "warnings": ["A barrier below about 1 eV may be no barrier at all, since r²SCAN's Fermi level stops near its own conduction edge, which lies up to 0.8 eV below HSE06's."], "caution": "Some of these results are doubtful; see the notes after them.", "work_of_adhesion_J_per_m2": 1.12, "work_to_part_J_per_m2": 1.53, "work_to_part_before_sides_relax_J_per_m2": 3.63, "work_to_part_by_PET_MAD_J_per_m2": 1.34, "given_back_as_sides_relax_J_per_m2": {"film": 0.18, "ceramic": 1.91}, "contact_angle_degrees": 0, "metal_surface_energy_J_per_m2": 0.56, "ceramic_surface_energy_mean_of_both_faces_J_per_m2": 0.88, "first_layer_above_highest_ceramic_atom_angstrom": 1.07, "first_layer_to_nearest_ceramic_atom": {"Ca–O": {"least_angstrom": 2.22, "mean_angstrom": 2.31, "film_atoms": 9, "film_atoms_near_the_least": 9, "near_means_within_angstrom": 0.35}, "Ca–Ga": {"least_angstrom": 2.86, "mean_angstrom": 3.03, "film_atoms": 9, "film_atoms_near_the_least": 9, "near_means_within_angstrom": 0.35}}, "in_the_top_angstrom_of_a_cell_of_the_bare_face": "2 O and 2 Ga", "area_angstrom2": 123.0, "film_principal_strains": [0.0653, -0.0376], "angle_as_laid_between_film_shortest_in_plane_bond_and_face_shortest_repeat_degrees": 27.5, "k_mesh": [4, 2, 1], "electron_barrier_with_HSE06_edges_eV": -0.34, "ceramic_HSE06_gap_on_its_mesh_eV": 4.26, "barrier_range_over_the_middle_atoms_eV": 1.09, "barrier_definition": "The bulk's HSE06 conduction edge, lined up on the electrostatic potential at the slab's middle atoms, less the slab's r²SCAN+rVV10 Fermi level. The range is the span of those atoms' line-ups. That span is between single sites of a thin, relaxed slab, and isn't the mean's error. In 173 test designs the innermost atoms alone moved the mean by at most about 0.25 eV.", "bulk_HSE06_and_r2SCAN_edges_seconds_on_16_CPUs": 66, "crystals": ["Ga₂O₃ is indexed in C2/m, with a = 12.210 Å, b = 3.032 Å, c = 5.794 Å, β = 103.8°, as DFT relaxed it."], "structure_relaxed_by_PET_MAD": {"cell_angstrom": [[3.032, 5.794, 0.0], [-15.161, 11.588, 0.0], [0.0, 0.0, 32.883]], "elements": ["O", "O", "O", "O", "O", "O", "O", "O", "O", "O", "O", "O", "O", "O", "Ga", "Ga", "Ga", "Ga", "Ga", "Ga", "Ga", "Ga", "Ga", "Ga", "Ga", "Ga", "Ga", "Ga", "O", "O", "O", "O", "O", "O", "O", "O", "O", "O", "O", "O", "O", "O", "Ga", "Ga", "Ga", "Ga", "Ga", "Ga", "Ga", "Ga", "Ga", "Ga", "Ga", "Ga", "Ga", "Ga", "O", "O", "O", "O", "O", "O", "O", "O", "O", "O", "O", "O", "O", "O", "O", "O", "O", "O", "O", "O", "O", "O", "O", "O", "O", "O", "O", "O", "Ga", "Ga", "Ga", "Ga", "Ga", "Ga", "Ga", "Ga", "Ga", "Ga", "Ga", "Ga", "Ga", "Ga", "O", "O", "O", "O", "O", "O", "O", "O", "O", "O", "O", "O", "O", "O", "Ga", "Ga", "Ga", "Ga", "Ga", "Ga", "Ga", "Ga", "Ga", "Ga", "Ga", "Ga", "Ga", "Ga", "O", "O", "O", "O", "O", "O", "O", "O", "O", "O", "O", "O", "O", "O", "Ca", "Ca", "Ca", "Ca", "Ca", "Ca", "Ca", "Ca", "Ca", "Ca", "Ca", "Ca", "Ca", "Ca", "Ca", "Ca", "Ca", "Ca", "Ca", "Ca", "Ca", "Ca", "Ca", "Ca", "Ca", "Ca", "Ca", "Ca", "Ca", "Ca", "Ca", "Ca", "Ca", "Ca", "Ca", "Ca"], "positions_angstrom": [[-12.13, 17.211, 5.5], [-12.13, 11.416, 5.5], [-6.066, 11.416, 5.5], [-9.098, 11.416, 5.5], [-6.066, 5.622, 5.5], [-0.001, 5.622, 5.5], [-3.034, 5.622, 5.5], [-12.127, 14.701, 5.521], [-9.095, 14.701, 5.521], [-6.063, 8.907, 5.521], [-9.095, 8.907, 5.521], [-3.031, 8.907, 5.521], [0.002, 3.113, 5.521], [-3.031, 3.113, 5.521], [-10.614, 15.959, 5.765], [-10.614, 10.165, 5.765], [-4.549, 10.165, 5.765], [-7.582, 10.165, 5.765], [-4.549, 4.37, 5.765], [1.515, 4.37, 5.765], [-1.517, 4.37, 5.765], [-12.128, 13.054, 6.404], [-9.096, 13.054, 6.404], [-6.063, 7.26, 6.404], [-9.096, 7.26, 6.404], [-3.031, 7.26, 6.404], [0.001, 1.465, 6.404], [0.001, 7.26, 6.404], [-10.612, 13.045, 7.475], [-7.58, 13.045, 7.475], [-4.548, 7.25, 7.475], [-7.58, 7.25, 7.475], [-1.515, 7.25, 7.475], [-13.644, 13.045, 7.475], [-1.515, 1.456, 7.475], [-10.612, 15.991, 7.658], [-10.612, 10.197, 7.658], [-4.548, 10.197, 7.658], [-7.58, 10.197, 7.658], [-4.548, 4.403, 7.658], [1.517, 4.403, 7.658], [-1.515, 4.403, 7.658], [-12.128, 15.955, 8.669], [-12.128, 10.16, 8.669], [-6.064, 10.16, 8.669], [-9.096, 10.16, 8.669], [-3.032, 10.16, 8.669], [0.001, 4.366, 8.669], [-3.032, 4.366, 8.669], [-10.613, 13.144, 9.451], [-7.581, 13.144, 9.451], [-4.548, 7.35, 9.451], [-7.581, 7.35, 9.451], [-1.516, 7.35, 9.451], [-13.645, 13.144, 9.451], [-1.516, 1.556, 9.451], [-12.129, 14.352, 9.529], [-9.097, 14.352, 9.529], [-6.064, 8.558, 9.529], [-9.097, 8.558, 9.529], [-3.032, 8.558, 9.529], [0.0, 2.764, 9.529], [-3.032, 2.764, 9.529], [-12.129, 11.746, 9.618], [-9.097, 11.746, 9.618], [-6.064, 5.952, 9.618], [-6.064, 11.746, 9.618], [-3.032, 5.952, 9.618], [-0.0, 0.158, 9.618], [0.0, 5.952, 9.618], [-10.581, 12.938, 11.526], [-7.579, 12.946, 11.503], [-4.546, 7.066, 11.435], [-7.609, 7.112, 11.495], [-1.495, 7.078, 11.47], [-13.667, 12.954, 11.496], [-1.519, 1.339, 11.541], [-10.608, 16.152, 11.578], [-10.6, 10.361, 11.674], [-4.6, 10.353, 11.556], [-7.571, 10.336, 11.599], [-4.547, 4.506, 11.504], [1.515, 4.558, 11.636], [-1.498, 4.494, 11.584], [-12.122, 17.356, 11.626], [-12.126, 11.561, 11.608], [-6.102, 11.578, 11.635], [-9.072, 11.556, 11.641], [-6.084, 5.722, 11.569], [-0.003, 5.729, 11.609], [-3.025, 5.697, 11.567], [-10.544, 14.552, 12.435], [-10.635, 8.723, 12.504], [-4.559, 8.694, 12.25], [-7.596, 8.714, 12.416], [-1.478, 8.692, 12.319], [1.496, 2.936, 12.464], [-1.46, 2.92, 12.493], [-12.1, 14.551, 13.448], [-9.094, 14.557, 13.608], [-6.008, 8.553, 13.379], [-9.084, 8.7, 13.496], [-3.041, 8.644, 13.311], [0.015, 2.951, 13.631], [-3.049, 2.89, 13.493], [-12.184, 11.722, 13.562], [-8.954, 11.747, 13.66], [-6.096, 5.733, 13.522], [-6.147, 11.628, 13.744], [-3.061, 5.778, 13.524], [0.005, 0.181, 13.644], [-0.076, 5.806, 13.652], [-10.595, 11.826, 14.454], [-7.607, 11.362, 14.887], [-4.575, 5.671, 14.537], [-7.603, 5.62, 14.593], [-1.609, 5.748, 14.651], [-13.632, 11.693, 14.683], [1.483, 5.971, 14.606], [-12.028, 14.6, 15.293], [-8.896, 14.696, 15.633], [-5.997, 8.28, 15.218], [-9.17, 8.686, 15.43], [-3.124, 8.642, 15.142], [0.194, 3.079, 15.63], [-3.234, 2.894, 15.348], [-10.631, 15.938, 15.746], [-10.467, 10.36, 15.572], [-4.595, 9.797, 15.638], [-7.376, 9.537, 15.473], [-4.836, 4.167, 15.642], [1.759, 4.406, 15.644], [-2.253, 4.546, 15.972], [-10.847, 13.186, 15.733], [-7.905, 11.703, 16.717], [-4.383, 7.221, 15.636], [-7.01, 6.806, 15.899], [-1.691, 7.406, 15.624], [-13.535, 13.273, 15.715], [-2.024, 1.462, 15.944], [-10.404, 15.435, 18.045], [-7.074, 17.522, 17.386], [-7.133, 13.383, 17.906], [-14.043, 17.08, 17.64], [-10.643, 19.075, 18.028], [-17.957, 18.188, 17.508], [-13.904, 20.644, 17.89], [-19.228, 27.218, 17.739], [-18.53, 22.638, 17.439], [-9.151, 17.607, 21.062], [-8.935, 13.73, 21.148], [-5.598, 15.703, 21.07], [-12.86, 19.514, 21.14], [-12.588, 15.716, 21.035], [-16.602, 21.453, 20.793], [-13.211, 23.39, 20.938], [-20.357, 23.422, 20.97], [-16.993, 25.357, 20.753], [-8.005, 19.915, 24.179], [-7.668, 16.052, 24.179], [-7.331, 12.189, 24.179], [-11.711, 21.846, 24.179], [-11.374, 17.984, 24.179], [-15.417, 23.778, 24.179], [-15.08, 19.915, 24.179], [-19.123, 25.709, 24.179], [-18.786, 21.846, 24.179], [-10.026, 16.052, 27.383], [-6.657, 17.984, 27.383], [-6.32, 14.121, 27.383], [-13.733, 17.984, 27.383], [-10.364, 19.915, 27.383], [-17.439, 19.915, 27.383], [-14.07, 21.846, 27.383], [-18.113, 27.641, 27.383], [-17.776, 23.778, 27.383]]}, "structure_relaxed_by_DFT": {"cell_angstrom": [[3.032, 5.794, 0.0], [-15.161, 11.588, 0.0], [0.0, 0.0, 32.883]], "elements": ["O", "O", "O", "O", "O", "O", "O", "O", "O", "O", "O", "O", "O", "O", "Ga", "Ga", "Ga", "Ga", "Ga", "Ga", "Ga", "Ga", "Ga", "Ga", "Ga", "Ga", "Ga", "Ga", "O", "O", "O", "O", "O", "O", "O", "O", "O", "O", "O", "O", "O", "O", "Ga", "Ga", "Ga", "Ga", "Ga", "Ga", "Ga", "Ga", "Ga", "Ga", "Ga", "Ga", "Ga", "Ga", "O", "O", "O", "O", "O", "O", "O", "O", "O", "O", "O", "O", "O", "O", "O", "O", "O", "O", "O", "O", "O", "O", "O", "O", "O", "O", "O", "O", "Ga", "Ga", "Ga", "Ga", "Ga", "Ga", "Ga", "Ga", "Ga", "Ga", "Ga", "Ga", "Ga", "Ga", "O", "O", "O", "O", "O", "O", "O", "O", "O", "O", "O", "O", "O", "O", "Ga", "Ga", "Ga", "Ga", "Ga", "Ga", "Ga", "Ga", "Ga", "Ga", "Ga", "Ga", "Ga", "Ga", "O", "O", "O", "O", "O", "O", "O", "O", "O", "O", "O", "O", "O", "O", "Ca", "Ca", "Ca", "Ca", "Ca", "Ca", "Ca", "Ca", "Ca", "Ca", "Ca", "Ca", "Ca", "Ca", "Ca", "Ca", "Ca", "Ca", "Ca", "Ca", "Ca", "Ca", "Ca", "Ca", "Ca", "Ca", "Ca", "Ca", "Ca", "Ca", "Ca", "Ca", "Ca", "Ca", "Ca", "Ca"], "positions_angstrom": [[-12.13, 17.211, 5.5], [-12.13, 11.416, 5.5], [-6.066, 11.416, 5.5], [-9.098, 11.416, 5.5], [-6.066, 5.622, 5.5], [-0.001, 5.622, 5.5], [-3.034, 5.622, 5.5], [-12.127, 14.701, 5.521], [-9.095, 14.701, 5.521], [-6.063, 8.907, 5.521], [-9.095, 8.907, 5.521], [-3.031, 8.907, 5.521], [0.002, 3.113, 5.521], [-3.031, 3.113, 5.521], [-10.614, 15.959, 5.765], [-10.614, 10.165, 5.765], [-4.549, 10.165, 5.765], [-7.582, 10.165, 5.765], [-4.549, 4.37, 5.765], [1.515, 4.37, 5.765], [-1.517, 4.37, 5.765], [-12.128, 13.054, 6.404], [-9.096, 13.054, 6.404], [-6.063, 7.26, 6.404], [-9.096, 7.26, 6.404], [-3.031, 7.26, 6.404], [0.001, 1.465, 6.404], [0.001, 7.26, 6.404], [-10.612, 13.045, 7.475], [-7.58, 13.045, 7.475], [-4.548, 7.25, 7.475], [-7.58, 7.25, 7.475], [-1.515, 7.25, 7.475], [-13.644, 13.045, 7.475], [-1.515, 1.456, 7.475], [-10.612, 15.991, 7.658], [-10.612, 10.197, 7.658], [-4.548, 10.197, 7.658], [-7.58, 10.197, 7.658], [-4.548, 4.403, 7.658], [1.517, 4.403, 7.658], [-1.515, 4.403, 7.658], [-12.128, 15.955, 8.669], [-12.128, 10.16, 8.669], [-6.064, 10.16, 8.669], [-9.096, 10.16, 8.669], [-3.032, 10.16, 8.669], [0.001, 4.366, 8.669], [-3.032, 4.366, 8.669], [-10.613, 13.144, 9.451], [-7.581, 13.144, 9.451], [-4.548, 7.35, 9.451], [-7.581, 7.35, 9.451], [-1.516, 7.35, 9.451], [-13.645, 13.144, 9.451], [-1.516, 1.556, 9.451], [-12.129, 14.352, 9.529], [-9.097, 14.352, 9.529], [-6.064, 8.558, 9.529], [-9.097, 8.558, 9.529], [-3.032, 8.558, 9.529], [0.0, 2.764, 9.529], [-3.032, 2.764, 9.529], [-12.129, 11.746, 9.618], [-9.097, 11.746, 9.618], [-6.064, 5.952, 9.618], [-6.064, 11.746, 9.618], [-3.032, 5.952, 9.618], [0.0, 0.158, 9.618], [0.0, 5.952, 9.618], [-10.584, 12.943, 11.493], [-7.578, 12.942, 11.471], [-4.544, 7.069, 11.412], [-7.604, 7.112, 11.463], [-1.495, 7.088, 11.446], [-13.658, 12.957, 11.468], [-1.521, 1.348, 11.507], [-10.611, 16.149, 11.554], [-10.602, 10.354, 11.622], [-4.596, 10.338, 11.505], [-7.568, 10.328, 11.554], [-4.541, 4.496, 11.475], [1.521, 4.556, 11.603], [-1.497, 4.492, 11.553], [-12.122, 17.354, 11.64], [-12.128, 11.554, 11.61], [-6.094, 11.568, 11.647], [-9.07, 11.547, 11.646], [-6.078, 5.71, 11.566], [-0.002, 5.726, 11.626], [-3.022, 5.692, 11.575], [-10.544, 14.552, 12.434], [-10.631, 8.723, 12.48], [-4.558, 8.695, 12.245], [-7.594, 8.714, 12.4], [-1.471, 8.695, 12.329], [1.502, 2.94, 12.461], [-1.461, 2.926, 12.493], [-12.094, 14.562, 13.442], [-9.083, 14.554, 13.583], [-6.011, 8.537, 13.358], [-9.082, 8.698, 13.466], [-3.043, 8.645, 13.298], [0.023, 2.958, 13.61], [-3.045, 2.898, 13.499], [-12.176, 11.719, 13.533], [-8.965, 11.724, 13.615], [-6.098, 5.722, 13.478], [-6.137, 11.603, 13.679], [-3.053, 5.772, 13.503], [0.005, 0.193, 13.616], [-0.072, 5.81, 13.631], [-10.597, 11.81, 14.451], [-7.6, 11.357, 14.84], [-4.579, 5.677, 14.506], [-7.599, 5.62, 14.565], [-1.607, 5.745, 14.653], [-13.629, 11.713, 14.665], [1.486, 5.984, 14.605], [-12.011, 14.617, 15.3], [-8.862, 14.653, 15.619], [-5.994, 8.298, 15.21], [-9.18, 8.672, 15.414], [-3.128, 8.645, 15.135], [0.197, 3.114, 15.612], [-3.248, 2.902, 15.366], [-10.596, 15.95, 15.707], [-10.438, 10.383, 15.587], [-4.62, 9.798, 15.595], [-7.39, 9.538, 15.444], [-4.863, 4.186, 15.596], [1.791, 4.423, 15.62], [-2.314, 4.582, 15.977], [-10.824, 13.191, 15.675], [-7.879, 11.728, 16.635], [-4.384, 7.22, 15.585], [-6.984, 6.792, 15.847], [-1.692, 7.411, 15.591], [-13.526, 13.293, 15.684], [-2.028, 1.459, 15.933], [-10.377, 15.506, 18.001], [-7.042, 17.57, 17.389], [-7.125, 13.398, 17.883], [-14.006, 17.097, 17.634], [-10.606, 19.133, 18.001], [-18.011, 18.199, 17.475], [-13.896, 20.682, 17.863], [-19.182, 27.275, 17.708], [-18.534, 22.637, 17.424], [-9.108, 17.615, 20.996], [-8.918, 13.746, 21.103], [-5.601, 15.72, 21.013], [-12.844, 19.508, 21.104], [-12.59, 15.73, 20.966], [-16.588, 21.47, 20.736], [-13.198, 23.387, 20.858], [-20.352, 23.428, 20.898], [-16.992, 25.371, 20.669], [-8.011, 19.903, 24.123], [-7.674, 16.04, 24.123], [-7.338, 12.178, 24.123], [-11.717, 21.835, 24.123], [-11.38, 17.972, 24.123], [-15.424, 23.766, 24.123], [-15.087, 19.903, 24.123], [-19.13, 25.697, 24.123], [-18.793, 21.835, 24.123], [-10.033, 16.04, 27.326], [-6.664, 17.972, 27.326], [-6.327, 14.109, 27.326], [-13.739, 17.972, 27.326], [-10.37, 19.903, 27.326], [-17.445, 19.903, 27.326], [-14.076, 21.835, 27.326], [-18.119, 27.629, 27.326], [-17.782, 23.766, 27.326]]}, "work_of_adhesion_is_capped": "The calculated work to part is larger than the metal's own work of cohesion, so the work of adhesion is the latter. The work to part is the interface's, and a margin of under about 0.1 J/m² doesn't settle which would break first.", "notes_on_the_results": {"known_limit": "The size of a negative barrier is unsure. Such a value says only that this method finds no barrier, with r²SCAN+rVV10's Fermi level above even HSE06's bulk conduction edge. Electrons can then enter the ceramic and bend its bands over 1 to 3 nm, so the value depends on the depth at which it's read, which here is the middle of a thin slab. On TiO₂ and titanates, and less so on NaTaO₃ and WO₃, a negative value may come more from the line-up than from bending, as it depends on which atoms place the edge. Which atoms place the edge correctly wasn't established.", "warnings": ["The first layer's atoms have moved sideways against one another by 0.5 Å in rms, so that layer has turned or rearranged under the rest of the film, and the results are for that structure. In PET-MAD this placing takes 1.34 J/m² to part, against a median of 1.19 for all 16.", "The ceramic's top, from which the height is taken, is at its highest O, and 1.10 Å above the bare face's. Of the atoms in its outer 1 Å, 8 of 14 O have risen by 0.10 to 1.10 Å, 4 of 14 Ga have risen by 0.15 to 0.35 Å and 3 of 14 Ga have sunk by 0.13 to 0.20 Å. The rest have kept their heights within 0.1 Å.", "By PET-MAD's energies of known phases, these two would react, by 1.18 eV an atom. This is their contact before any new phase has grown."]}, "run_times": ["search of a film's placings with PET-MAD (176 atoms): 299 s on 16 vCPUs (AMD EPYC).", "r²SCAN+rVV10 relaxation of a slab, 6 runs (36 to 176 atoms): 39 to 4,880 s each on 16 vCPUs (AMD EPYC, Intel Xeon).", "r²SCAN+rVV10 levels of a slab (176 atoms): 184 s on 16 vCPUs (Intel Xeon)."]}